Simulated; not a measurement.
{"formula": "Ag5Sn3", "space_group": "Cmcm", "property": "Mössbauer parameters", "of": {"nucleus": "119Sn"}, "method": {"name": "r²SCAN", "program": "dft", "known_error": "In our tests its isomer shifts missed 27 measured ones by 0.12 mm/s on average, and its splittings were typically a quarter off, and too large for tin(II)."}, "notes": ["The parameters are for atoms at rest. Velocities are for the γ ray of 23.87 keV. The splitting has the sign of eQVzz, for the excited level's tabulated quadrupole moment Q of −132 mb (Stone, IAEA, INDC(NDS)-0833, 2021). A site's number counts its element's sites in the structure's order.", "The isomer shift is against CaSnO₃ or SnO₂, from the density at the nucleus by a straight line that is fitted to the measured shifts of 27 sites. How well it ranks similar crystals hasn't been tested.", "Spin–orbit coupling is left out, which can move the gradients at and beside Sn. In our tests it moved some heavy elements' by next to nothing, and Bi's in Bi₂Se₃ by over half.", "The remaining notes are on the crystal's structure and ground state.", "r²SCAN puts grey tin, the reference for Sn, about 0.1 eV per atom too far below white tin, the metal (against the real difference in Mehl et al., arXiv:2010.07168). So a metal's formation energy can be about 0.1 eV too high for each Sn atom, as our fit to measured intermetallics also finds, with a wide scatter. That changes its energy above the hull only where elemental Sn is a competing phase."], "values": {"sites": {"Sn1": {"isomer_shift_mm_per_s": 2.35, "quadrupole_splitting_mm_per_s": -1.09, "Vzz_1e21_V_per_m2": 13.1, "asymmetry": 0.21, "Vzz_axis": "along c"}, "Sn2": {"isomer_shift_mm_per_s": 2.66, "quadrupole_splitting_mm_per_s": -0.38, "Vzz_1e21_V_per_m2": 4.59, "asymmetry": 0.07, "Vzz_axis": "at 52° to its shortest bond (to Ag)"}}, "mean_isomer_shift_mm_per_s": 2.55}, "structure": {"cell": {"a": 9.079, "b": 6.989, "c": 10.484}, "sites": [["Ag", "4c", 0, 0.0257, 0.25], ["Ag", "8f", 0, 0.3174, 0.0557], ["Ag", "8g", 0.2254, 0.3181, 0.25], ["Sn", "4c", 0, 0.619, 0.25], ["Sn", "8e", 0.2044, 0, 0]], "relaxed_in": "r²SCAN", "starting_structure": "a calculated one from the Alexandria database"}, "ground_state": {"method": "r²SCAN", "program": "dft", "energy_above_hull_meV_per_atom": 115, "magnetic_order": "none"}, "notes_on_the_results": {"notes": ["By Löwdin's projections, Sn1's valence shell holds 1.70 s and 2.98 p electrons, of which the p orbital along the axis of Vzz holds 0.89 electrons, and the two across it 1.04 each on average; Sn2's valence shell holds 1.76 s and 2.80 p electrons, of which the p orbital along the axis of Vzz holds 0.92 electrons, and the two across it 0.94 each on average. These counts move charge from anions to cations, so they compare only between sites with like neighbours, and to about 0.03 electron. In our tests an imbalance of under 0.2 electron followed the gradient poorly. In a few test crystals an s electron was worth about +3.6 mm/s of shift, and a p electron −0.4."]}, "run_times": {"this_property": ["r²SCAN single point with electric field gradients, 2 runs (16 atoms): 26 s (576 k-points) and 28 s (288 k-points) on 16 vCPUs (Intel Xeon).", "r²SCAN single point (16 atoms, 288 k-points): 21 s on 16 vCPUs (Intel Xeon).", "Together these used 20 vCPU-minutes."]}}